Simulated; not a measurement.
{"property": "adsorption energy", "adsorbate": "AlI3", "adsorbate_name": "aluminium triiodide", "adsorbate_formula": "AlI3", "surface": "bare Cu(111)", "series": ["Adsorption of compounds of Al on bare Cu(111), changing the ligands", "Adsorption of the compounds MI3 on bare Cu(111), changing the central atom M", "Adsorption of AlI3 on the metals, nitrides and oxides that meet in selective deposition, changing the surface"], "definition": "The energy of the slab with one adsorbate, less those of the relaxed clean slab and the free adsorbate, so that a negative one means binding. It has no zero-point, thermal or spin–orbit term.", "method": "Plane-wave PAW DFT, with a dipole correction and Gaussian smearing of 0.2 eV, extrapolated to none. r²SCAN+rVV10 relaxed the slabs at a cutoff of 570 eV with a shifted 2×2 mesh, and their energies are single points with a shifted 4×4 mesh. rev-vdW-DF2 and vdW-DF2 each relaxed the lowest structure and its references again, with no search of its own (so a looser form may be lower in it) and with the slab scaled to its own lattice, at 510 eV (570 for vdW-DF2). The free adsorbate is in a box, at Γ with 0.01 eV of smearing. The DFT code's cutoffs are the middle of a smooth edge, and its single points have its search for lower electronic states. The slab's runs have no spin.", "slab": "The slab was cut from the bulk crystal, with 4 atomic layers. The lowest 2 are held at the bulk's places. Its cell has 64 Cu, and one adsorbate on one side, which is 1.14 per nm².", "search": "The learned potential PET-MAD with D3 and another learned potential proposed poses from 208 starts and 48 further moves. DFT took a few steps in 10 trials, and went on to relax 4. The search was for the whole molecule, and didn't look for its reactions, whose products may lie much lower. Starts were put in contact, so a barrier may lie between the gas and a structure here.", "known_errors": "Against 16 measured energies of NH₃ and small organic molecules on Cu, Ag, Au and Pt, r²SCAN+rVV10 failed our check. It missed them by 0.22 eV on average (31% of their mean), always binding too strongly, and changes between like cases by 0.22 eV (42%). The other methods' errors in the energies were 11% in rev-vdW-DF2, 34% in vdW-DF2 and 55% in RPBE (4 cases). None of those adsorbates had Al. Against the RPA on its own structures, on Cu, Ru, Mo and TiN, r²SCAN+rVV10 bound molecules more strongly by 0.42 eV on average (44%, in 38 cases), and atoms and radicals by 0.45 eV (12%, in 17). rev-vdW-DF2 did so by 21% and 13%. In 70 random cases, two searches that were at least as thorough as this one differed by over 0.05 eV in five (by up to 1.2 eV, or about 50%), and in a sixth only one of them found a minimum with the molecule whole. So a lower structure is missed in a few per cent or more. In 25 cases, 1.3 to 2 times the area moved the energy by 0.02 eV on average (1%), and 0.19 at most. On ten metallic faces two more held layers moved CO's and O's energies by 0.06 eV on average (2%), and by 0.13 at most.", "notes": ["The energies count from a single molecule, but its vapour can be largely dimers or larger clusters, from which it would bind less strongly."], "doubts": ["Some of these results are doubtful; see the notes after them."], "adsorption_energy_eV": {"r²SCAN+rVV10": -2.82, "rev-vdW-DF2": -2.36, "vdW-DF2": -1.24}, "agreement": "The 3 functionals agree on the sign. They span 1.58 eV, or 56% of r²SCAN+rVV10's value.", "in_r²SCAN+rVV10": {"geometry": {"about": "A bond here is a distance within 0.4 Å of the sum of two covalent radii, or 0.3 Å with H.", "binding": "Its Al is bonded to 3 Cu of the surface; 2 of its I are each bonded to 3 Cu of the surface.", "bonds_to_the_surface": {"adsorbate Al (which had bonds to 3 I) to surface Cu": {"ang": [2.46, 2.47, 2.51], "bond_index_ICOBI": [0.31, 0.23, 0.23]}, "adsorbate I (which had bonds to 1 Al) to surface Cu": {"ang": [2.73, 2.74, 2.76, 2.81, 2.87, 2.94], "bond_index_ICOBI": [0.15, 0.15, 0.14, 0.09, 0.11, 0.06]}}, "height_of_its_lowest_Al_over_the_outermost_Cu_ang": 2.01, "its_most_changed_bonds_free_and_adsorbed_ang": {"Al–I": [[2.453, 2.922], [2.453, 2.816], [2.453, 2.491]]}, "angles_free_and_adsorbed_deg": {"at its bonded Al": [[120.0, 120.0, 120.0], [90.5, 103.4, 106.5]]}, "largest_move_in_the_slab_but_for_H_ang": {"Cu": 0.05}, "shortest_distance_to_its_periodic_images_ang": 6.16}, "parts_of_the_energy_eV": {"straining_the_slab": 0.05, "straining_the_adsorbate": 2.29, "between_its_periodic_images_without_the_slab": -0.03, "joining_the_two_in_those_shapes": -5.13}, "rVV10's_term_within_the_whole_eV": -0.73, "bader_charges_e": {"net_on_the_adsorbate's_atoms": 0.14, "at_its_closest_bonds_before_and_after": {"adsorbate Al (which had bonds to 3 I)": [2.18, 1.75], "adsorbate I (which had bonds to 1 Al)": [-0.73, -0.41], "surface Cu": [-0.03, -0.24]}}, "dipole_of_the_free_adsorbate_debye": 0.01, "work_function_clean_and_covered_eV": [4.93, 4.85], "d_band_centre_of_the_clean_site_from_the_fermi_level_eV": {"Cu": -2.6}, "vibrations": {"about": "Harmonic and unscaled. The slab is fixed but for atoms bonded to the adsorbate (unless 6.5 or more times as heavy as their partner), so some modes are partly the slab's. The zero-point change is with all of it fixed. The adsorbed list has only modes with over 12% of their kinetic energy on the adsorbate, so it may lack the Cu–I stretching against the surface, in which mostly the slab's lighter atom moves. Modes against the surface are rough, and those under 100 cm⁻¹ aren't listed.", "free_per_cm": [432, 430, 161, 143], "adsorbed_per_cm": [407, 238, 211, 202, 195, 135, 122, 115], "change_of_zero_point_energy_on_adsorption_eV": 0.0}, "other_relaxed_structures": [{"binding": "Its Al is bonded to 3 Cu of the surface; 1 of its I is bonded to 3 Cu of the surface; 2 of its I are each bonded to 1 Cu of the surface.", "closest_bonds": ["adsorbate Al (which had bonds to 3 I) to surface Cu, 2.43 Å", "adsorbate Al (which had bonds to 3 I) to surface Cu, 2.45 Å"], "energy_from_the_same_zero_eV": -2.74}], "structure": {"about": "In Å, from the slab's nearest atom, with z along the outward normal.", "cell_ang": [[10.07, 0.0, 0.0], [-5.035, 8.721, 0.0], [0.0, 0.0, 27.0]], "adsorbate": ["Al -1.20 -0.78 2.00", "I -1.21 -3.68 2.35", "I -0.13 0.05 4.09", "I -3.98 -0.69 2.44"], "nearest_atoms_of_the_slab": ["Cu 0.00 0.00 0.00", "Cu -1.22 -2.18 -0.03", "Cu -2.50 0.01 0.01", "Cu 0.03 -4.39 0.02", "Cu -5.05 0.01 0.02", "Cu -2.53 -4.39 0.03", "Cu -3.81 -2.20 0.00", "Cu 1.28 -2.17 -0.02", "Cu -1.25 2.17 0.00", "Cu -6.31 -2.20 -0.03", "Cu -1.27 -6.56 -0.03", "Cu -3.77 2.18 -0.03"]}}, "as_the_other_functionals_relaxed_it": {"rev-vdW-DF2": {"lattice_longer_by_percent": 1.3, "bond_from_its_Al_to_Cu_ang": 2.48}, "vdW-DF2": {"lattice_longer_by_percent": 5.4, "binding": "Its Al is bonded to 3 Cu of the surface, in a hollow with no atom of the next layer beneath it.", "bond_from_its_Al_to_Cu_ang": 2.62}}, "orbital_levels_from_the_vacuum_eV": {"about": "An empty level within 1.2 eV of the vacuum is left out.", "r²SCAN+rVV10": {"free_adsorbate": {"highest_filled": -6.91, "lowest_empty": -2.37}}}, "notes_on_the_results": {"doubts": ["It counts as whole, but has 1 Al–I bond stretched by over 18%, and so has gone part of the way to a reaction."]}, "runs_below": "They are those on the slab with its adsorbate, and any that ran out of memory. The references' had like inputs, and are left out with their warnings. The first steps were stopped after six on purpose, which the DFT code can call a failure.", "run_times": ["relaxations with a learned potential, and not DFT (68 atoms): 22 s on one shared H100.", "search for poses with the learned potential PET-MAD-S 1.6.0 and D3 (68 atoms): 576 s on 16 vCPUs (AMD EPYC).", "r²SCAN+rVV10 first steps from several poses in the DFT code, 3 runs (68 atoms): 589 to 1,109 s each on 8 vCPUs (AMD EPYC).", "r²SCAN+rVV10 relaxation, 2 runs (68 atoms): 95 to 247 s each on 8 vCPUs (AMD EPYC).", "r²SCAN+rVV10 forces at displaced structures, for vibrations, in the DFT code (68 atoms): 5,865 s on 8 vCPUs (AMD EPYC).", "r²SCAN+rVV10 single point, 3 runs (68 atoms): 326 to 683 s each on 16 vCPUs (AMD EPYC).", "rev-vdW-DF2 relaxation (68 atoms): 126 s on 8 vCPUs (AMD EPYC).", "rev-vdW-DF2 single point (68 atoms): 64 s on 16 vCPUs (AMD EPYC).", "vdW-DF2 relaxation (68 atoms): 415 s on 8 vCPUs (AMD EPYC).", "vdW-DF2 single point (68 atoms): 75 s on 16 vCPUs (AMD EPYC)."]}